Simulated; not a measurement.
{"formula": "Ca2RhIrZn", "space_group": "Imm2", "property": "a calculation that gave no result", "of": {"calculation": "magnetocrystalline anisotropy", "settings": {"functional": "r2SCAN", "self-consistent": false}}, "method": {"name": "magnetocrystalline anisotropy, for the crystal as relaxed in r²SCAN", "program": "dft"}, "notes": ["The remaining notes are on the crystal's structure and ground state.", "The magnetic orders were compared without spin–orbit coupling, which is strong on Rh, and can change which is lowest."], "caution": "The crystal's structure or ground state is in some doubt; see the notes after the results.", "structure": {"cell": {"a": 4.246, "b": 8.829, "c": 5.417}, "sites": [["Ca", "4d", 0, 0.3014, 0], ["Rh", "2a", 0, 0, 0.2654], ["Ir", "2a", 0, 0, 0.7375], ["Zn", "2b", 0, 0.5, 0.4977]], "relaxed_in": "r²SCAN", "starting_structure": "a calculated one from the Open Quantum Materials Database"}, "ground_state": {"method": "r²SCAN", "program": "dft", "energy_above_hull_meV_per_atom": 24, "magnetic_order": "ferromagnetic", "kind_of_order_is_decided_in_this_method": false}, "notes_on_the_results": {"notes": ["The anisotropy is not settled, since the spins' response to spin–orbit coupling could not be solved.", "The remaining notes are on the crystal's structure and ground state.", "The magnetic order is undecided, since the lowest states are too close to rank with confidence. DFT often gives a metal weak moments that the real one lacks, so this one's may not be real.", "Spin–orbit coupling takes the ground state's density of states at the Fermi level from 0.47 to 0.60 per eV per atom.", "Spin–orbit coupling takes the ground state's largest spin moment from 0.31 to 0.11 μB."]}, "run_times": {"this_calculation": ["r²SCAN single point with force-theorem magnetic anisotropy, stopped by an error (5 atoms, 432 k-points, spin-polarised): 33 s on 16 vCPUs (AMD EPYC)."]}}